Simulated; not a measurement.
{"formula": "PbLa3I3", "space_group": "I4_132", "property": "electric field gradients and quadrupole couplings", "method": {"name": "r²SCAN+rVV10", "program": "dft", "known_error": "In our tests on 74 crystals, 83 quadrupole couplings of various elements lay typically 10% from the measured ones, and within 25% four times in five, though small ones can be far off."}, "notes": ["The gradients are for atoms at rest. Vzz is the tensor's principal value of largest size. A coupling is the size of eQVzz/h, for the isotope's tabulated quadrupole moment Q (Stone, IAEA, INDC(NDS)-0833, 2021).", "Spin–orbit coupling is left out, which can move the gradients at and beside Pb and I. In our tests it moved some heavy elements' by next to nothing, and Bi's in Bi₂Se₃ by over half.", "We haven't compared a gradient at Pb with measurement, so the known error doesn't cover it."], "caution": "Some of these results are doubtful; see the notes after them.", "structure": {"cell": {"a": 12.936}, "sites": [["Pb", "8a", 0.125, 0.125, 0.125], ["La", "24g", 0.125, 0.1184, 0.3684], ["I", "24h", 0.125, 0.3832, 0.8668]], "relaxed_in": "r²SCAN+rVV10", "starting_structure": "a measured one from the Crystallography Open Database"}, "values": {"sites": {"Pb": {"Vzz_1e21_V_per_m2": 1.45, "asymmetry": 0.0}, "La": {"Vzz_1e21_V_per_m2": 6.91, "asymmetry": 0.31, "isotope": "139La", "quadrupole_coupling_size_MHz": 34.4, "highest_NQR_line_MHz": 7.3}, "I": {"Vzz_1e21_V_per_m2": 6.88, "asymmetry": 0.14, "Vzz_axis": "towards a neighbouring La", "isotope": "127I", "quadrupole_coupling_size_MHz": 114, "highest_NQR_line_MHz": 34.2}}}, "ground_state": {"method": "r²SCAN+rVV10", "program": "dft", "energy_above_hull_meV_per_atom": 0, "magnetic_order": "none"}, "notes_on_the_results": {"notes": ["Among the atoms of I, Vzz lies along 12 different directions.", "By Löwdin's projections, I's p orbital along the axis of Vzz holds 1.71 electrons, and the two across it 1.77 each on average. These counts move charge from anions to cations, so they compare only between sites with like neighbours, and to about 0.03 electron. In our tests an imbalance of under 0.2 electron followed the gradient poorly.", "At Pb and La, a coarser mesh of k-points may change the gradient by up to a quarter, or by 0.04 × 10²¹ V/m² where it is small."]}, "run_times": {"this_property": ["r²SCAN+rVV10 single point with electric field gradients, 2 runs (28 atoms): 36 s (4×4×4 k-mesh) and 63 s (5×5×5 k-mesh) on 16 vCPUs.", "r²SCAN+rVV10 single point (28 atoms, 5×5×5 k-mesh): 64 s on 16 vCPUs (AMD EPYC).", "Together these used 43 vCPU-minutes."]}}